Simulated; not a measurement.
{"formula": "C12H12Cl2N2Pt", "space_group": "C2/c", "property": "orbital make-up of the electronic states", "method": {"name": "r²SCAN+rVV10, with Löwdin's projections of the states", "program": "our DFT code", "known_error": "In our tests on 61 crystals, our DFT code and VASP agreed within 0.05 eV on a centre and 1 point on a share nine times in ten, but another choice of orbitals often changes a share by 10 to 60% of itself, and typically moves a centre by 0.1 eV, or by 0.3 for an early metal's d and 0.7 for a metal's p."}, "notes": ["Our DFT code projects the states on free atoms' orbitals, made orthogonal by Löwdin's method, and our own script averages over energy, so counts and shares are approximate.", "A shell's centre is the mean energy of the middle 80% of its filled states, over all its element's atoms, and its marks are the means around their 10% and 90% points. Its count includes its share of the bonds, so a formally empty shell has one too.", "What a shell has below the lowest energy that is counted, as in the 2s bands of N, O and F, is left out, so its count can be short.", "Energies are from the valence-band top, and states are counted down to −12 eV. A shell may have gaps between its marks, so its centre is a mean and needn't be a level. Weight in a distant band can pull a mark far out, and the centre too.", "The shares of the highest filled and the lowest empty state are means over any states that are degenerate with them. Those within 0.3 eV can differ, since a flatter band nearby can outweigh that state.", "The rest of the states lies in shells that aren't named, such as most elements' outer s, or in no orbital, as between the atoms. Most metals' empty p shells aren't projected on, so their neighbours' counts and shares take in part of that weight.", "These states are calculated without spin–orbit coupling, which would split Pt 5d.", "The remaining notes are on the crystal's structure and ground state.", "In a crystal of molecules, the gap in r²SCAN+rVV10 was typically 35 to 45% narrower than by G₀W₀ in our tests.", "With spin–orbit coupling a gap in r²SCAN+rVV10 is usually too narrow, so it needn't be nearer the real one than the gap without."], "structure": {"cell": {"a": 12.834, "b": 9.09, "c": 11.873, "beta": 120.31}, "sites": [["N", "8f", 0.0657, 0.0369, 0.377], ["H", "8f", 0.0402, 0.3325, 0.8525], ["H", "8f", 0.1576, 0.1588, 0.5444], ["H", "8f", 0.1607, 0.3105, 0.0908], ["H", "8f", 0.1576, 0.4863, 0.745], ["H", "8f", 0.2158, 0.0249, 0.7705], ["H", "8f", 0.2345, 0.3419, 0.7156], ["Pt", "4e", 0, 0.2049, 0.25], ["C", "8f", 0.0346, 0.0988, 0.8207], ["C", "8f", 0.0676, 0.2248, 0.8969], ["C", "8f", 0.1345, 0.0478, 0.5068], ["C", "8f", 0.1365, 0.2123, 0.0312], ["C", "8f", 0.1737, 0.0745, 0.0887], ["C", "8f", 0.2463, 0.445, 0.7677], ["Cl", "8f", 0.0775, 0.385, 0.4079]], "relaxed_in": "r²SCAN+rVV10", "starting_structure": "a measured one from the Crystallography Open Database"}, "values": {"filled_shells": {"N 2p": {"electrons_per_atom": 3.4, "centre_eV": -5.68, "lower_mark_eV": -9.5, "upper_mark_eV": -2.3}, "H 1s": {"electrons_per_atom": 0.7, "centre_eV": -5.59, "lower_mark_eV": -9.8, "upper_mark_eV": -3.3}, "Pt 5d": {"electrons_per_atom": 8.5, "centre_eV": -1.58, "lower_mark_eV": -5.1, "upper_mark_eV": -0.1}, "C 2p": {"electrons_per_atom": 2.8, "centre_eV": -5.16, "lower_mark_eV": -9.5, "upper_mark_eV": -1.8}, "Cl 3p": {"electrons_per_atom": 5.5, "centre_eV": -1.95, "lower_mark_eV": -3.8, "upper_mark_eV": -0.2}}, "shares_within_0.3_eV_of_the_valence_band_top_percent": {"Pt 5d": 50, "Cl 3p": 35, "C 2p": 12, "N 2p": 2, "the rest": 1}, "shares_within_0.3_eV_of_the_conduction_band_bottom_percent": {"C 2p": 64, "N 2p": 24, "Pt 5d": 4, "H 1s": 2, "Cl 3p": 1, "the rest": 4}, "shares_of_the_highest_filled_state_percent": {"Pt 5d": 54, "Cl 3p": 38, "C 2p": 5, "N 2p": 2, "the rest": 1}, "shares_of_the_lowest_empty_state_percent": {"C 2p": 66, "N 2p": 23, "Pt 5d": 3, "H 1s": 3, "the rest": 4}}, "ground_state": {"method": "r²SCAN+rVV10", "program": "our DFT code", "energy_above_hull_meV_per_atom": 192, "magnetic_order": "none"}, "run_times": {"this_property": ["Our DFT code, r²SCAN+rVV10 single point with density of states (58 atoms, 4×4×4 k-mesh, 8×8×8 k-mesh for the density of states): 3.5 min on 16 vCPUs (Intel Xeon)."]}}